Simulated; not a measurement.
{"reaction": "CuCp(NH3) → CuCp + NH3", "what": "Loss of NH3 from ammine(cyclopentadienyl)copper as a neutral molecule, in the gas", "ligands": {"Cp": "cyclopentadienyl", "NH3": "ammine"}, "about": "Each species is calculated as one uncharged molecule in vacuum, in its lowest form found, whatever its form in a real solid, liquid or vapour. Molecules are chosen to fill series, and some have never been made.", "series": ["Loss of L from CuCpL as a neutral molecule, in the gas", "Loss of NH3 from Cu(NH3)Z as a neutral molecule, in the gas"], "method": {"program": "The DFT code, in Gaussian basis sets, with all electrons and scalar relativity (X2C).", "structures": "Shapes, conformers and spins were searched with the learned potential OrbMol-v2. The lowest few of each spin were then relaxed in PBE0-D3(BJ), which also gave the harmonic vibrations. That used x2c-TZVPPall on C and H, and the energies' basis on other atoms.", "energies": "Single points on those structures, each with a search for lower electronic states, in x2c-TZVPPall (quadruple zeta from K on) with added diffuse functions, and with no counterpoise correction. Open shells are unrestricted, and so is a singlet where that lowers it. Each species has the spin that is lowest in ωB97M-V, which is the main method. ωB97M(2) is a double hybrid. Its second-order term can fail badly for a partly filled d shell, above all in the first row.", "CCSD(T)": "On restricted Hartree–Fock orbitals, in x2c-TZVPPall, plus MP2's change on going to x2c-QZVPPall with added diffuse functions. Hf to Hg instead have cc-pwCVTZ-PP and cc-pwCVQZ-PP, with core potentials. The valence is correlated, with any shells just under it, and the rest is frozen. It isn't extrapolated to a complete basis.", "thermal_terms": "An ideal gas at 1 bar, of rigid rotors with PBE0-D3(BJ)'s unscaled harmonic vibrations. The entropy of modes under about 100 cm⁻¹ is damped by Grimme's formula. Only one conformer counts, so entropies and free energies of floppy molecules are rough. All the methods share these terms, and the spin–orbit shift.", "charges_and_bond_orders": "Intrinsic charges and spin populations come from the DFT code's own form of intrinsic atomic orbitals, and bond orders are Wiberg–Mayer indices in similar orbitals.", "spin_orbit_coupling": "Only degenerate radicals' first-order lowering is counted, from their PBE0 orbitals, or for a free atom from the DFT code's built-in PBE atom."}, "check_against_measurements": "On 25 measured binding enthalpies of neutral ligands (mostly CO on transition metals, and amines and ethers on group 13), ωB97M-V is off by a mean of 13 kJ/mol (12%), and misses the marks that were set beforehand. Its changes between like molecules are 52% off, and 23 of the 27 clear ones have the right sign. The other methods' mean errors are PBE0-D3(BJ) 14% (a miss), r²SCAN-D4 17% (a miss), ωB97M(2) 27% (a miss), CCSD(T) 9.9% on 18. CCSD(T)'s leaves out 2 cases with a free Cu atom or opposed spins, withheld by a rule made after this check showed that such values can be far off.", "check_of_the_search": "Of 139 random reactions that were searched again, with 2.5 times the effort and other random starts, 0 of 263 species and 2 of 32 saddles came out over 4 kJ/mol lower. The largest fall in a barrier was 41 kJ/mol (13%). The reaction enthalpies moved by a mean of 0.1 kJ/mol (0.04%). That leaves out 1 whose repeat hadn't ended.", "products_less_reactants": {"enthalpy_at_298_K_kJ_per_mol": {"ωB97M-V": 137.0, "PBE0-D3(BJ)": 143.0, "r²SCAN-D4": 161.7, "ωB97M(2)": 159.6, "CCSD(T)": 158.0}, "agreement": "The 5 values agree on its sign. They span 25 kJ/mol, or 18% of ωB97M-V's.", "its_parts_kJ_per_mol": {"ωB97M-V electronic energy": 146.5, "spin–orbit shift": 0.0, "PBE0-D3(BJ) zero-point energy": -10.7, "heating to 298 K": 1.2}, "PBE0-D3(BJ)_entropy_at_298_K_J_per_mol_K": 120, "ωB97M-V_Gibbs_energy_at_1_bar_kJ_per_mol": {"298 K": 101, "500 K": 74, "700 K": 47}, "D3(BJ)_dispersion's_part_of_PBE0's_value_kJ_per_mol": 6.1}, "the_broken_bond_in_PBE0-D3(BJ)": {"ligand": "NH3", "distances_Å": {"Cu–N": 1.94}, "bond_order": 0.39, "relaxed_force_constant_N_per_m": 151, "ligand's_intrinsic_charge_e": 0.17, "ligand's_Bader_charge_e": 0.13, "electronic_energy_to_part_the_unrelaxed_fragments_kJ_per_mol": 154, "their_relaxation_afterwards_kJ_per_mol": {"the rest": -2, "the ligand": 0}}, "ceilings_on_the_rate": {"method": "A rough ceiling, as no path was searched: the equilibrium constant, times the rate at which the two products would rejoin if every collision of hard spheres 5 Å across did so, and at most kT/h. A barrier to rejoining, a change of spin or the need to line up makes the real rate lower, perhaps by powers of ten. It's the forward rate alone, in the high-pressure limit, so a small molecule at a reactor's pressure can be far slower, and a surface far faster. The rates aren't checked against measurements, and an error of 10 kJ/mol changes one 8-fold at 300 °C. The methods share their entropies, whose error can be tenfold too, and isn't in the spread.", "200 °C": {"log10_of_the_rate_per_s": {"ωB97M-V": 1.4, "PBE0-D3(BJ)": 0.7, "r²SCAN-D4": -1.3, "ωB97M(2)": -1.1, "CCSD(T)": -0.9}, "spread_across_methods_in_powers_of_ten": 2.7, "in_ωB97M-V": {"set_by": "the products' parting", "ΔH_kJ_per_mol": 135, "log10_of_the_prefactor_of_exp(−ΔH/RT)_per_s": 16.4}}, "300 °C": {"log10_of_the_rate_per_s": {"ωB97M-V": 4.1, "PBE0-D3(BJ)": 3.5, "r²SCAN-D4": 1.8, "ωB97M(2)": 2.0, "CCSD(T)": 2.2}, "spread_across_methods_in_powers_of_ten": 2.3, "in_ωB97M-V": {"set_by": "the products' parting", "ΔH_kJ_per_mol": 134, "log10_of_the_prefactor_of_exp(−ΔH/RT)_per_s": 16.3}}, "400 °C": {"log10_of_the_rate_per_s": {"ωB97M-V": 6.0, "PBE0-D3(BJ)": 5.5, "r²SCAN-D4": 4.1, "ωB97M(2)": 4.2, "CCSD(T)": 4.3}, "spread_across_methods_in_powers_of_ten": 1.9, "in_ωB97M-V": {"set_by": "the products' parting", "ΔH_kJ_per_mol": 133, "log10_of_the_prefactor_of_exp(−ΔH/RT)_per_s": 16.3}}}, "species": [{"species": "CuCp(NH3)", "name": "ammine(cyclopentadienyl)copper", "formula": "C5H8CuN", "spin": "singlet", "starts_relaxed": {"by the learned potential": 40, "by DFT, until clearly higher": 1}, "in_PBE0-D3(BJ)": {"bonds_to_the_centre": [{"ligand": "Cp", "count": 1, "binds": "by 5 of its 5 possible donor atoms", "distances_Å": {"Cu–C": [2.176, 2.194, 2.195, 2.224, 2.225]}, "sum_of_those_bonds'_orders": 0.54, "ligand's_intrinsic_charge_e": -0.92}, {"ligand": "NH3", "count": 1, "distances_Å": {"Cu–N": 1.94}, "bond_order": 0.39, "relaxed_force_constant_N_per_m": 151, "ligand's_intrinsic_charge_e": 0.17}], "angles_degrees": {"Cp–Cu–N": [177]}, "centre's_charge_e": {"intrinsic": 0.75, "Bader": 0.48}, "dipole_moment_D": 6.33, "highest_filled_level_eV": -5.0, "orbital_gap_eV": 4.02, "zero_point_energy_kJ_per_mol": 317.7, "entropy_at_298_K_J_per_mol_K": 376, "strongest_harmonic_infrared_bands_[cm⁻¹,km/mol]": [[775, 158], [1024, 49], [1206, 122], [1660, 46], [3609, 75]], "atoms_Å": "Cu 0.000 0.000 0.000; C 1.864 0.692 0.999; C 2.208 0.107 -0.244; C 1.791 -1.248 -0.223; C 1.186 -1.500 1.037; C 1.232 -0.299 1.792; H 2.075 1.707 1.303; H 2.726 0.598 -1.054; H 1.942 -1.971 -1.010; H 0.803 -2.450 1.378; H 0.883 -0.174 2.806; N -1.699 0.574 -0.741; H -2.294 0.983 -0.030; H -2.206 -0.202 -1.149; H -1.574 1.269 -1.467"}}, {"species": "CuCp", "name": "(cyclopentadienyl)copper", "formula": "C5H5Cu", "spin": "singlet", "spins_tried": ["singlet", "triplet"], "starts_relaxed": {"by the learned potential": 30, "by DFT, until clearly higher": 2}, "in_PBE0-D3(BJ)": {"bonds_to_the_centre": [{"ligand": "Cp", "count": 1, "binds": "by 5 of its 5 possible donor atoms", "distances_Å": {"Cu–C": [2.158, 2.158, 2.158, 2.159, 2.159]}, "sum_of_those_bonds'_orders": 0.66, "ligand's_intrinsic_charge_e": -0.9}], "centre's_charge_e": {"intrinsic": 0.89, "Bader": 0.54}, "dipole_moment_D": 2.35, "highest_filled_level_eV": -5.68, "orbital_gap_eV": 3.53, "zero_point_energy_kJ_per_mol": 216.4, "entropy_at_298_K_J_per_mol_K": 303, "strongest_harmonic_infrared_bands_[cm⁻¹,km/mol]": [[305, 9], [762, 11], [784, 159], [1019, 61], [3254, 8]], "atoms_Å": "Cu 0.000 0.000 0.000; C 1.941 -0.126 0.936; C 1.049 -1.031 1.579; C 0.610 -1.978 0.611; C 1.230 -1.658 -0.630; C 2.053 -0.514 -0.429; H 2.477 0.681 1.412; H 0.791 -1.030 2.627; H -0.038 -2.820 0.797; H 1.134 -2.216 -1.549; H 2.689 -0.052 -1.169"}}, {"species": "NH3", "name": "ammonia", "formula": "H3N", "smiles": "N", "spin": "singlet"}], "run_times": ["search over shapes, conformers and spins, with the learned potential OrbMol-v2, 3 runs (4 to 15 atoms): 11 to 59 s each on 4 vCPUs (AMD EPYC).", "PBE0-D3(BJ) relaxations and vibrations, in the DFT code (15 atoms): 108 s on 8 vCPUs (AMD EPYC).", "single points in four functionals, with PBE0's charges and bond orders, in the DFT code (15 atoms): 97 s on 8 vCPUs (AMD EPYC).", "PBE0-D3(BJ) relaxations and vibrations, in the DFT code, 2 runs (4 to 11 atoms): 7 to 204 s each on 4 vCPUs (AMD EPYC).", "single points in four functionals, with PBE0's charges and bond orders, in the DFT code, 2 runs (4 to 11 atoms): 15 to 638 s each on 4 vCPUs (AMD EPYC).", "CCSD(T) in a triple-zeta basis, and MP2 in a quadruple-zeta one, in the DFT code, 2 runs (11 to 15 atoms): 72 to 211 s each on 16 vCPUs (AMD EPYC).", "CCSD(T) in a triple-zeta basis, and MP2 in a quadruple-zeta one, in the DFT code (4 atoms): 3 s on 4 vCPUs (AMD EPYC).", "PBE0-D3(BJ) single points of the two unrelaxed fragments, in the DFT code (11 atoms): 20 s on 4 vCPUs (AMD EPYC)."]}